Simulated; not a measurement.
{"property": "adsorption energy", "adsorbate": "SF4", "adsorbate_name": "sulfur tetrafluoride", "adsorbate_formula": "F4S", "surface": "bare Rh(111)", "series": ["Adsorption of fluorinating gases on bare Rh(111), changing the gas", "Adsorption of compounds of S on bare Rh(111), changing the ligands", "Adsorption of the compounds MF4 on bare Rh(111), changing the central atom M", "Adsorption of SF4 on the close-packed faces of bare metals, changing the metal"], "definition": "The energy of the slab with one adsorbate, less those of the relaxed clean slab and the free adsorbate, so that a negative one means binding. It has no zero-point, thermal or spin–orbit term.", "method": "Plane-wave PAW DFT, with a dipole correction and Gaussian smearing of 0.2 eV, extrapolated to none. r²SCAN+rVV10 relaxed the slabs at a cutoff of 570 eV with a shifted 2×2 mesh, and their energies are single points with a Γ-centred 3×3 mesh. rev-vdW-DF2 and vdW-DF2 each relaxed the lowest structure and its references again, with no search of its own (so a looser form may be lower in it) and with the slab scaled to its own lattice, at 510 eV (570 for vdW-DF2). The free adsorbate is in a box, at Γ with 0.01 eV of smearing. The DFT code's cutoffs are the middle of a smooth edge, and its single points have its search for lower electronic states. The slab's runs have no spin, though r²SCAN+rVV10 would lower the clean one's free energy at this smearing by 0.10 eV by making it magnetic, which is probably an artefact.", "slab": "The slab was cut from the bulk crystal, with 4 atomic layers. The lowest 2 are held at the bulk's places. Its cell has 64 Rh, and one adsorbate on one side, which is 1.01 per nm².", "search": "The learned potential PET-MAD with D3 and another learned potential proposed poses from 208 starts and 48 further moves. DFT took a few steps in 8 trials, and went on to relax 3. The search was for the whole molecule, and didn't look for its reactions, whose products may lie much lower. Starts were put in contact, so a barrier may lie between the gas and a structure here.", "known_errors": "Against 16 measured energies of NH₃ and small organic molecules on Cu, Ag, Au and Pt, r²SCAN+rVV10 failed our check. It missed them by 0.22 eV on average (31% of their mean), always binding too strongly, and changes between like cases by 0.22 eV (42%). The other methods' errors in the energies were 11% in rev-vdW-DF2, 34% in vdW-DF2 and 55% in RPBE (4 cases). None of those adsorbates had F. Against the RPA on its own structures, on Cu, Ru, Mo and TiN, r²SCAN+rVV10 bound molecules more strongly by 0.42 eV on average (44%, in 38 cases), and atoms and radicals by 0.45 eV (12%, in 17). rev-vdW-DF2 did so by 21% and 13%. In 70 random cases, two searches that were at least as thorough as this one differed by over 0.05 eV in five (by up to 1.2 eV, or about 50%), and in a sixth only one of them found a minimum with the molecule whole. So a lower structure is missed in a few per cent or more. In 25 cases, 1.3 to 2 times the area moved the energy by 0.02 eV on average (1%), and 0.19 at most. On ten metallic faces two more held layers moved CO's and O's energies by 0.06 eV on average (2%), and by 0.13 at most.", "adsorption_energy_eV": {"r²SCAN+rVV10": -1.48, "rev-vdW-DF2": -1.09, "vdW-DF2": null}, "why_null": {"vdW-DF2": "It didn't keep this form in that functional. It is split into F3S (bonded to the surface's Rh) and F (bonded to the surface's Rh). Within the adsorbate 1 S–F bond opened."}, "agreement": "The 2 functionals agree on the sign. They span 0.39 eV, or 26% of r²SCAN+rVV10's value.", "log10_of_the_desorption_rate_per_s": {"about": "Only an estimate, which takes the binding energy for the barrier. Its prefactor of 1e16 per second is assumed, and could be off by two or three powers of ten. Each 0.1 eV of error in the energy is about another, and r²SCAN+rVV10 mostly binds too strongly, so the true rate is probably higher, and may lie outside the range. A reaction may come first.", "150 °C": {"r²SCAN+rVV10": -2, "range_over_the_functionals": [-2, 3]}, "300 °C": {"r²SCAN+rVV10": 3, "range_over_the_functionals": [3, 6]}}, "in_r²SCAN+rVV10": {"geometry": {"about": "A bond here is a distance within 0.4 Å of the sum of two covalent radii, or 0.3 Å with H.", "binding": "Its S is bonded to 2 Rh of the surface; 2 of its F are each bonded to 1 Rh of the surface.", "bonds_to_the_surface": {"adsorbate S (which had bonds to 4 F) to surface Rh": {"ang": [2.32, 2.32], "bond_index_ICOBI": [0.46, 0.46]}, "adsorbate F (which had bonds to 1 S) to surface Rh": {"ang": [2.23, 2.25], "bond_index_ICOBI": [0.13, 0.12]}}, "height_of_its_lowest_S_over_the_outermost_Rh_ang": 1.98, "its_most_changed_bonds_free_and_adsorbed_ang": {"S–F": [[1.662, 1.789], [1.663, 1.778], [1.562, 1.619], [1.562, 1.618]]}, "largest_move_in_the_slab_but_for_H_ang": {"Rh": 0.1}, "shortest_distance_to_its_periodic_images_ang": 7.84}, "parts_of_the_energy_eV": {"straining_the_slab": 0.12, "straining_the_adsorbate": 0.66, "joining_the_two_in_those_shapes": -2.26}, "rVV10's_term_within_the_whole_eV": -0.41, "bader_charges_e": {"net_on_the_adsorbate's_atoms": -0.57, "at_its_closest_bonds_before_and_after": {"adsorbate S (which had bonds to 4 F)": [2.69, 1.95], "adsorbate F (which had bonds to 1 S)": [-0.66, -0.61], "surface Rh": [-0.06, 0.01]}}, "dipole_of_the_free_adsorbate_debye": 0.59, "work_function_clean_and_covered_eV": [5.23, 5.75], "d_band_centre_of_the_clean_site_from_the_fermi_level_eV": {"Rh": -1.91}, "vibrations": {"about": "Harmonic and unscaled. The slab is fixed but for atoms bonded to the adsorbate (unless 6.5 or more times as heavy as their partner), so some modes are partly the slab's. The zero-point change is with all of it fixed. The adsorbed list has only modes with over 12% of their kinetic energy on the adsorbate. Modes against the surface are rough, and those under 100 cm⁻¹ aren't listed.", "free_per_cm": [860, 828, 718, 537, 518, 509, 451, 339, 217], "adsorbed_per_cm": [699, 610, 523, 503, 382, 373, 348, 313, 296, 217, 193, 184, 176, 147, 140, 118, 116, 114], "change_of_zero_point_energy_on_adsorption_eV": -0.01}, "other_relaxed_structures": [{"binding": "It is split into F3S (bonded to the surface's Rh) and F (bonded to the surface's Rh). Within the adsorbate 1 S–F bond opened.", "energy_from_the_same_zero_eV": -1.44}], "structure": {"about": "In Å, from the slab's nearest atom, with z along the outward normal.", "cell_ang": [[10.714, 0.0, 0.0], [-5.357, 9.279, 0.0], [0.0, 0.0, 27.0]], "adsorbate": ["S -2.06 1.19 1.97", "F -2.61 0.21 3.13", "F -1.49 2.16 3.13", "F -3.59 2.07 2.16", "F -0.51 0.30 2.15"], "nearest_atoms_of_the_slab": ["Rh 0.00 0.00 0.00", "Rh -4.11 2.37 -0.01", "Rh -2.71 0.01 0.08", "Rh -1.37 2.34 0.08", "Rh -1.38 -2.31 -0.02", "Rh 1.31 2.35 -0.02", "Rh -2.72 4.68 -0.02", "Rh -5.41 0.01 -0.02", "Rh 2.66 0.03 -0.02", "Rh 1.31 -2.31 -0.02", "Rh -6.75 2.35 -0.02", "Rh -5.41 4.67 -0.02"]}}, "as_the_other_functionals_relaxed_it": {"rev-vdW-DF2": {"lattice_longer_by_percent": 0.6, "bond_from_its_S_to_Rh_ang": 2.35}}, "orbital_levels_from_the_vacuum_eV": {"about": "An empty level within 1.2 eV of the vacuum is left out.", "r²SCAN+rVV10": {"free_adsorbate": {"highest_filled": -8.72, "lowest_empty": -3.04}}}, "runs_below": "They are those on the slab with its adsorbate, and any that ran out of memory. The references' had like inputs, and are left out with their warnings. The first steps were stopped after six on purpose, which the DFT code can call a failure.", "run_times": ["relaxations with a learned potential, and not DFT (69 atoms): 17 s on one shared H100.", "search for poses with the learned potential PET-MAD-S 1.6.0 and D3 (69 atoms): 831 s on 16 vCPUs (Intel Xeon).", "r²SCAN+rVV10 first steps from several poses in the DFT code, 2 runs (69 atoms): 530 to 556 s each on 8 vCPUs (AMD EPYC).", "r²SCAN+rVV10 relaxation, 2 runs (69 atoms): 157 to 277 s each on 8 vCPUs (AMD EPYC).", "r²SCAN+rVV10 forces at displaced structures, for vibrations, in the DFT code (69 atoms): 3,888 s on 8 vCPUs (AMD EPYC).", "r²SCAN+rVV10 single point, 2 runs (69 atoms): 962 to 1,161 s each on 8 vCPUs (Intel Xeon).", "rev-vdW-DF2 relaxation (69 atoms): 437 s on 8 vCPUs (Intel Xeon).", "rev-vdW-DF2 single point (69 atoms): 188 s on 8 vCPUs (Intel Xeon).", "vdW-DF2 relaxation (69 atoms): 746 s on 8 vCPUs (AMD EPYC).", "vdW-DF2 single point (69 atoms): 215 s on 8 vCPUs (Intel Xeon)."]}